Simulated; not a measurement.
{"formula": "ScAu2Zn2Ga2", "space_group": "R-3m", "property": "orbital make-up of the electronic states", "method": {"name": "r²SCAN, with Löwdin's projections of the states", "program": "our DFT code", "known_error": "In our tests on 61 crystals, our DFT code and VASP agreed within 0.05 eV on a centre and 1 point on a share nine times in ten, but another choice of orbitals often changes a share by 10 to 60% of itself, and typically moves a centre by 0.1 eV, or by 0.3 for an early metal's d and 0.7 for a metal's p."}, "notes": ["Our DFT code projects the states on free atoms' orbitals, made orthogonal by Löwdin's method, and our own script averages over energy, so counts and shares are approximate.", "A shell's centre is the mean energy of the middle 80% of its filled states, over all its element's atoms, and its marks are the means around their 10% and 90% points. Its count includes its share of the bonds, so a formally empty shell has one too.", "In our tests against measurement (in arXiv:1505.05245 and arXiv:2007.11150), r²SCAN put the d states of Zn and Cd 1.6 to 3.2 eV too high.", "Energies are from the Fermi level, and states are counted down to −12 eV, or −17 for Sc 3d, Zn 3d, Ga 4s and Ga 4p. A shell may have gaps between its marks, so its centre is a mean and needn't be a level. Weight in a distant band can pull a mark far out, and the centre too.", "Densities of states are of both spins, and are converged to about 5%, except beside narrow peaks and in dips. Those at the Fermi level are averaged over about 0.1 eV, so beside a steep edge they take in its tail.", "The rest of the states lies in shells that aren't named, such as most elements' outer s, or in no orbital, as between the atoms. Most metals' empty p shells aren't projected on, so their neighbours' counts and shares take in part of that weight.", "The d shell of Sc is wide enough to take in part of the neighbours' states, so its weight in the filled states and at the Fermi level can be too high.", "These states are calculated without spin–orbit coupling, which would split Au 5d."], "values": {"filled_shells": {"Sc 3d": {"electrons_per_atom": 2.1, "centre_eV": -2.35, "lower_mark_eV": -6.9, "upper_mark_eV": -0.3}, "Au 5d": {"electrons_per_atom": 9.6, "centre_eV": -5.6, "lower_mark_eV": -7.0, "upper_mark_eV": -4.2}, "Zn 3d": {"electrons_per_atom": 10.0, "centre_eV": -7.61, "lower_mark_eV": -7.9, "upper_mark_eV": -6.8}, "Ga 4s": {"electrons_per_atom": 1.4, "centre_eV": -6.86, "lower_mark_eV": -9.5, "upper_mark_eV": -2.1}, "Ga 4p": {"electrons_per_atom": 2.7, "centre_eV": -3.51, "lower_mark_eV": -7.5, "upper_mark_eV": -0.7}}, "states_at_the_fermi_level_per_eV_per_atom": 0.28, "mean_states_per_eV_per_atom_in_ranges_from_the_fermi_level": {"−1.5 to 0 eV": 0.37, "−0.3 to 0 eV": 0.3, "0 to 0.3 eV": 0.29, "0 to 1.5 eV": 0.36}, "shares_at_the_fermi_level_percent": {"Sc 3d": 33, "Ga 4p": 24, "Au 5d": 8, "Ga 4s": 5, "the rest": 29}, "states_at_the_fermi_level_per_eV_per_atom_of_its_element": {"Sc 3d": 0.64, "Au 5d": 0.082, "Zn 3d": 0.005, "Ga 4s": 0.047, "Ga 4p": 0.23}}, "structure": {"cell": {"a": 4.398, "c": 21.72}, "sites": [["Sc", "3a", 0, 0, 0], ["Au", "6c", 0, 0, 0.2542], ["Zn", "6c", 0, 0, 0.1341], ["Ga", "6c", 0, 0, 0.395]], "relaxed_in": "r²SCAN", "starting_structure": "a calculated one from the Alexandria database"}, "ground_state": {"method": "r²SCAN", "program": "our DFT code", "energy_above_hull_meV_per_atom": 26, "magnetic_order": "none"}, "notes_on_the_results": {"notes": ["Within 1.5 eV of the Fermi level the density of states, per eV and atom and averaged over about 0.1 eV, is highest (0.66) at the upper end of that range. Within 1.5 eV of the Fermi level it is lowest (0.27) at +0.05 eV."]}, "run_times": {"this_property": ["Our DFT code, r²SCAN single point with density of states (7 atoms, 10×10×10 k-mesh, 18×18×18 k-mesh for the density of states): 27 s on 16 vCPUs (AMD EPYC)."]}}